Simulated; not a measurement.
{"formula": "TaNbAu2", "space_group": "Cmm2", "property": "optical response and colour of a metal", "method": {"name": "r²SCAN", "program": "dft", "known_error": "In our tests on 21 metals, its reflectance near 633 nm missed the measured one by 4 percentage points in the median, but by 19 to 28 in copper, TiN and AuAl₂, and in an earlier test by 38 in VN."}, "notes": ["The spectrum is that of independent particles, without local fields or spin–orbit coupling. The free electrons' damping isn't calculated, but taken as 0.1 eV. The transitions between bands are smeared by 0.1 eV, and their lifetimes, which would smooth peaks and dips, are left out.", "A reflectance is a flat surface's at normal incidence, and the colour is that of its mirror reflection in daylight. They and ε are means over polarisations. The film is free-standing and has that mean ε, and the sunlight is AM1.5G. The sphere is far smaller than the wavelength, and a value for a range is a mean over photon energy.", "r²SCAN puts the filled d bands of Au too high, so any transitions from them begin too low, in a true metal by some tenths of an eV.", "The lowest plasmon is taken as the first energy at which ε₁ rises through zero with an ε₂ under 2, or under 5 if that zero is sharp. The strongest peak of energy loss can lie far higher. Over 8 eV ε₁ often grazes zero, so the plasmon can be many eV wide, and another zero could have counted. Its energy hasn't been tested against measurement."], "values": {"unscreened_plasma_energy_of_free_electrons_eV": 6.2, "least_unscreened_plasma_energy_over_polarisations_eV": 4.95, "polarisation_of_plasmon_and_onset": "along a", "lowest_plasmon_eV": 13.59, "interband_onset_eV": null, "reflectance_percent": {"450 nm": 55, "550 nm": 58, "633 nm": 57, "650 nm": 58}, "permittivity_at_633_nm": {"ε1": -2.5, "ε2": 22}, "interband_ε2": {"0.5 eV": 48, "0.75 eV": 34, "1 eV": 26, "1.25 eV": 29, "1.5 eV": 26, "2 eV": 22, "3 eV": 16, "5 eV": 11}, "plasmonic_quality_−ε1/ε2_at_633_nm": 0.11, "colour_CIELAB": {"L*": 80, "a*": -1, "b*": 2, "C*": 2}, "sunlight_absorbed_by_an_opaque_piece_percent": 36, "daylight_through_a_10_nm_film_percent": 20, "width_of_hyperbolic_range_eV": 0.0, "absorption_of_a_small_sphere_in_water_um2_per_um3": {"400 to 700 nm": 14, "700 to 1350 nm": 4.7}, "mean_interband_ε2_from_800_to_2500_nm": 31}, "structure": {"cell": {"a": 3.754, "b": 4.295, "c": 8.754}, "sites": [["Ta", "2a", 0, 0, 0], ["Nb", "2b", 0, 0.5, 0.2558], ["Au", "2a", 0, 0, 0.5001], ["Au", "2b", 0, 0.5, 0.7596]], "relaxed_in": "r²SCAN", "starting_structure": "a calculated one from the Alexandria database"}, "ground_state": {"method": "r²SCAN", "program": "dft", "energy_above_hull_meV_per_atom": 50, "magnetic_order": "none"}, "notes_on_the_results": {"notes": ["The free electrons' plasma energy is 6.20 eV (7.0 along a, 6.5 along b and 4.9 along c). The plasmon is given for light polarised along a, where the crystal conducts best. That polarisation's ε₁ first rises through zero at 2.07 eV, but with an ε₂ of 19 that is too damped to count as a plasmon. The lowest zero that is sharp, or has little loss, is the plasmon at 13.59 eV.", "For light polarised along a, the ε₂ of the transitions between bands is already over 1 at 0.3 eV, the lowest energy that is looked at, so no onset is given. A clear window, in which it stays under 1 just above the plasmon, is looked for only where the plasmon lies under 5 eV.", "At 633 nm, depending on the polarisation, it reflects 53% along a, 59% along b and 60% along c, a contrast of 6 points by the unrounded values.", "The absorption of a small sphere of it in water has no strong, clear peak between 0.5 and 5 eV, but rises to 46 μm² per μm³ by 5 eV. The sphere's plasmon needs ε₁ near −3.5 and a small ε₂.", "From 3.40 eV to 5.10 eV, ε₁ is negative for one polarisation and positive for another, and that is the widest of several such stretches. But to count as hyperbolic it has to be larger in size than ε₂ in both, and no such range is 0.05 eV wide. Within that stretch it comes nearest at 4.36 eV, where ε is −1.7 + 14i along a, −5.2 + 11i along b and 4.8 + 10i along c."]}, "run_times": {"this_property": ["r²SCAN single point with independent-particle optics (4 atoms, 864 k-points, 432-point k-mesh for the optics, 66 bands, k·p interpolation between the k-points): 67 s on 4 vCPUs (AMD EPYC)."]}}